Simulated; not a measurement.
{"formula": "Ga2Ge2O7", "space_group": "C2/m", "property": "band gap", "method": {"name": "HSE06, without phonons or spin–orbit coupling, but for the values that name the coupling", "program": "dft"}, "notes": ["HSE06's band edges were sought on its k-mesh, at points where the ground state's bands lie at or near their edges, and where its own levels pointed to a narrower gap. So a place that symmetry doesn't fix is usually taken from those bands, and is only rough.", "Coordinates of k are in the reciprocal axes of the conventional cell."], "caution": "The crystal's structure or ground state is in some doubt; see the notes after the results.", "structure": {"cell": {"a": 6.114, "b": 8.454, "c": 4.888, "beta": 101.78}, "sites": [["Ga", "4g", 0, 0.309, 0], ["Ge", "4i", 0.2488, 0, 0.3944], ["O", "2c", 0, 0, 0.5], ["O", "4i", 0.4291, 0, 0.7354], ["O", "8j", 0.2362, 0.1771, 0.2017]], "relaxed_in": "r²SCAN", "starting_structure": "a calculated one from the Open Quantum Materials Database"}, "values": {"band_gap_eV": 4.46, "gap_type": "indirect", "valence_top_at": "near k = (0.36, 0, 0.3)", "conduction_bottom_at": "Γ", "least_direct_gap_eV": 4.58, "least_direct_gap_at": "Γ", "band_gap_with_spin_orbit_eV": 4.46}, "ground_state": {"method": "r²SCAN", "program": "dft", "energy_above_hull_meV_per_atom": 82, "band_gap_eV": 3.32, "magnetic_order": "none"}, "notes_on_the_results": {"notes": ["Spin–orbit coupling doesn't change the gap in r²SCAN on this structure, and so is taken not to change HSE06's.", "The remaining notes are on the crystal's structure and ground state.", "Another structure of this formula, one built by analogy in space group C2/c, lies 47 meV per atom below the crystal."], "on_the_method": {"known_error": "In our tests on crystals other than halides to which it gave 4 to 6 eV, HSE06 missed 14 measured band gaps by 0.4 eV on average, nearly always too narrow, and 28 edges of absorption by as much, either way."}}, "run_times": {"this_property": ["HSE06 single point with band energies (11 atoms, 48 k-points, bands at 5 k-points): 15 s on 16 vCPUs (AMD EPYC).", "r²SCAN+SOC single point with band energies (11 atoms, 80 k-points, with a search for the band edges over many further k-points): 8 s on 16 vCPUs (AMD EPYC).", "Together these used 6.1 vCPU-minutes.", "Of these, the runs added for a study of the band edges with spin–orbit coupling (methods run: r²SCAN+SOC) used 2.1 vCPU-minutes.", "A calculation may also rest on runs that weren't added for it."]}}